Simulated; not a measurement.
{"film": "amorphous In–Ga–Zn oxide (In:Ga:Zn = 2:3:1)", "defect": "an oxygen vacancy", "method": "Plane-wave PAW DFT in VASP 6.6.1, with the potentials In_d, Ga_d_GW, Zn, O and H, at 450 eV, in a periodic amorphous cell of about 72 metal atoms, made self-consistent at the one k-point (¼, ¼, ¼). Each run begins with a rough one in PBEsol, which in a charged cell gives a BRMIX warning, as it starts from neutral atoms. Every run is a single point at a structure that r²SCAN relaxed in our DFT code, in a cell that a learned potential had quenched. A defect's structure is a minimum from a search about one site. It needn't be the lowest there, nor its charge the stable one. The cell has one defect for about 100 O, and a uniform background cancels any charge. Its O are matched to the perfect film's by the least movement, which also names any vacant site, and a distance from the defect is from the nearest of that site and its H. r²SCAN and LAK are meta-GGAs, and HSE06 is a screened hybrid. A quadrupole coupling, as NMR sees it, is C_Q = eQV_zz/h, where V_zz is the largest principal value in size of the electric field gradient at the nucleus, with the atoms at rest and no spin. η is that tensor's asymmetry, from 0 to 1, and near 1 the sign of C_Q means little. Q is 2.85783 for ²H, −25.58 for ¹⁷O, 772 for ¹¹⁵In, 107 for ⁷¹Ga and 122 for ⁶⁷Zn, in mb (Pyykkö, Mol. Phys. 116, 1328, 2018), the last good to 8%. The cores are frozen, so their polarisation is left out. The atoms described are any H, any hydroxyl's O, the nearest metal to any H on metal and, where electrons are trapped, the nearby metal or pair of metals whose spheres gain most s electrons in r²SCAN. Beside an H, those must also match the metals that hold the electrons in our DFT code. If that leaves no O or no metal, the most changed one is added, which is that within 4 Å whose 1s level the defect moves most, up or down. In, Ga and Zn count as bonded to O within 2.65, 2.35 and 2.5 Å, and to H within 2.45, 2.2 and 2.25, and H to O within 1.3.", "film's_making": "The film is modelled by 8 cubic, periodic and stoichiometric cells of 174 atoms, with no surface and no hydrogen of their own. A learned potential cooled each from a melt, at 10 K/ps from 1,900 to 700 K, at no pressure. r²SCAN relaxed the cells to zero pressure, though a cube keeps a shear stress of about 1 GPa, and aged them: it put a vacancy (neutral, and +2) or a proton at each O, or a hydride beside each metal atom, relaxed, undid that and relaxed again, and kept any form that was over 0.04 eV lower with no O–O or metal–metal bond. A wider search can still find lower ones. A sputtered or ALD film isn't made so, and its structure may differ.", "known_errors": "Against PySCF's r²SCAN with all electrons in 11 small molecules, the gradients at In, Ga and Zn were on average 10 to 12% too small with the usual potentials, and 2 to 4% with semicore ones, which free the next s and p shells. With either they were about 4% too small at O, and 3% too large at H. In four cells of amorphous InGaZnO₄, semicore potentials raised In's by 10%, Ga's by 9% and Zn's by 4%. No value here is corrected for that. In five defects' cells with the usual potentials, a cutoff of 600 eV or four k-points moved an element's in r²SCAN by under 1% on average. No larger cell was tried, and no second code has repeated a film.", "lab_check": "Against seven measured couplings of Zn, Ga and O in crystalline oxides and hydroxides, r²SCAN's median miss was 20%, which misses our bar of 15%, LAK's 20% and HSE06's 18%. r²SCAN's were 20 to 26% too small at three Ga, 43% at the one Zn, and up to 17% too large at three O. With semicore potentials, which we tried afterwards, its median miss was 18%. We found none at In or H, or in a film.", "series": "Quadrupole couplings: oxygen vacancies in amorphous In–Ga–Zn oxide (In:Ga:Zn = 2:3:1)", "cell": {"name": "cell 6, site 147", "atoms_with_no_defect": "In24 Ga36 Zn12 O102", "side_Å": 13.13, "film's_density_g/cm³": 5.81}, "charge": "0", "metals_about_the_vacant_site_in_the_perfect_film": "InGa2", "atoms_within_4_Å_of_the_defect_or_described_below,_by_their_numbers_in_this_cell,_xyz_in_Å": "the vacant site: 0.00 0.00 0.00; Ga 29: 0.85 1.22 -0.08; In 2: 0.49 -1.37 -1.19; Ga 44: 0.63 -0.89 2.14; O 150: 1.01 -2.12 0.83; O 109: 1.48 0.77 1.93; O 172: 0.10 2.86 0.25; O 153: -2.48 1.20 1.15; O 93: -1.43 -2.60 -0.89; O 84: -0.97 -0.62 2.92; O 133: 2.60 -0.88 -1.62; O 104: -0.37 -0.82 -3.10; O 110: 2.70 1.81 -0.38; Ga 28: -1.17 0.79 -2.96; O 155: -0.12 2.20 -2.43; O 78: -2.80 0.16 -2.11; Ga 36: -2.91 -1.70 -1.58; Zn 68: -0.92 3.60 -1.25; Ga 32: -2.39 0.87 2.99; Ga 56: -3.88 -0.08 0.91", "nuclei": [{"nucleus": "¹⁷O of atom 150", "is": "the most changed O within 4 Å", "neighbours_(and_how_many_O_each_metal_has)": "Ga at 1.84 Å (4 O), Ga at 1.91 Å (5 O), In at 2.22 Å (5 O)", "from_the_defect_Å": 2.49, "in_the_perfect_film": "Ga at 1.88 Å (5 O), Ga at 1.89 Å (5 O), In at 2.21 Å (6 O)", "moved_from_there_Å": 0.22, "in_the_perfect_film_in_r²SCAN": {"C_Q_MHz": 4.53, "η": 0.14}, "C_Q_MHz": {"r²SCAN": 5.31, "LAK": 4.98, "HSE06": 5.48}, "η": {"r²SCAN": 0.01, "LAK": 0.02, "HSE06": 0.01}}, {"nucleus": "⁷¹Ga of atom 29", "is": "a metal with a share of the trapped electrons", "neighbours": "O at 1.84, 1.96 and 2.15 Å; nearest metal In at 2.84 Å", "from_the_defect_Å": 1.49, "in_the_perfect_film": "O at 1.80, 1.81, 1.85 and 2.02 Å; nearest metal Ga at 2.89 Å", "moved_from_there_Å": 0.39, "s_electrons_gained_in_r²SCAN": 0.14, "in_the_perfect_film_in_r²SCAN": {"C_Q_MHz": 34.7, "η": 0.42}, "C_Q_MHz": {"r²SCAN": -34.9, "LAK": -36.6, "HSE06": -36.3}, "η": {"r²SCAN": 0.86, "LAK": 0.83, "HSE06": 0.84}}, {"nucleus": "¹¹⁵In of atom 2", "is": "a metal with a share of the trapped electrons", "neighbours": "O at 2.17, 2.21, 2.22, 2.23 and 2.30 Å; nearest metal Ga at 2.84 Å", "from_the_defect_Å": 1.88, "in_the_perfect_film": "O at 2.11, 2.14, 2.15, 2.19, 2.21 and 2.24 Å; nearest metal Ga at 3.13 Å", "moved_from_there_Å": 0.26, "s_electrons_gained_in_r²SCAN": 0.05, "in_the_perfect_film_in_r²SCAN": {"C_Q_MHz": -114, "η": 0.53}, "C_Q_MHz": {"r²SCAN": 92, "LAK": -98, "HSE06": 100}, "η": {"r²SCAN": 0.93, "LAK": 0.99, "HSE06": 0.97}}], "other_atoms_within_4_Å": {"columns": "the atom (and its neighbours), its distance from the defect in Å, C_Q in MHz in the perfect film in r²SCAN, the same here in r²SCAN, LAK and HSE06, and η here in r²SCAN", "rows": ["Ga 44 (4 O, was 5 O) 2.41 -17.6 -18.8 -18.9 -19.6 0.69", "O 109 (InGa2Zn) 2.55 -1.37 -2.04 -1.97 -2.15 0.51", "O 172 (Ga2Zn) 2.87 5.46 5.25 4.86 5.48 0.38", "O 153 (InGa2) 2.99 3.20 2.83 2.71 2.87 0.64", "O 93 (InGa2) 3.10 6.32 6.62 6.25 6.84 0.83", "O 84 (InGa3) 3.13 -3.22 -3.24 -3.08 -3.33 0.24", "O 133 (InGa2) 3.19 4.97 4.05 3.80 4.20 0.19", "O 104 (In2Ga) 3.22 4.90 4.94 4.57 5.19 0.15", "O 110 (InGa2) 3.27 4.06 2.35 2.19 2.52 0.27", "Ga 28 (4 O) 3.28 29.0 30.1 30.1 31.0 0.54", "O 155 (InGaZn) 3.28 4.23 4.38 4.26 4.55 0.71", "O 78 (Ga3) 3.51 5.22 5.13 4.83 5.30 0.52", "Ga 36 (4 O) 3.73 17.4 16.5 16.6 16.9 0.62", "Zn 68 (5 O) 3.92 14.5 14.0 14.3 14.2 0.62", "Ga 32 (5 O) 3.92 -36.7 -36.0 -36.4 -37.3 0.45", "Ga 56 (4 O) 3.98 27.7 27.3 27.1 28.1 0.40"]}, "run_times": ["r²SCAN ground state, with core levels and field gradients, in VASP, 2 runs (173 to 174 atoms): 623 to 638 s each on 16 vCPUs (Intel Xeon).", "LAK ground state, with core levels and field gradients, in VASP (173 atoms): 1,076 s on 16 vCPUs (AMD EPYC).", "HSE06 ground state, with core levels and field gradients, in VASP (173 atoms): 2,566 s on 16 vCPUs (AMD EPYC)."]}